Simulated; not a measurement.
{"formula": "La6NiAs2", "space_group": "P-62m", "property": "Bader charges", "method": {"name": "r²SCAN+rVV10, with Bader's analysis of the density", "program": "our DFT code", "known_error": "In our tests on over 100 crystals, our DFT code's and VASP's mean charges of an element differed by 0.01 e in the median, and by about 0.3 e at most, in perchlorates, where our DFT code's match a calculation with all the electrons."}, "notes": ["Sites are numbered by element in the order of the structure's list, and are given only where an element's atoms differ by 0.05 e or more.", "A Bader charge is not an oxidation state: in a salt it's usually smaller, and in an alloy it also counts how the atoms share the space.", "Our own script averages the atoms' charges, and gives any maximum of the density on a bond between two like atoms of a non-metal or metalloid to those atoms.", "Electrons between the atoms, as in an electride, count as an atom's unless the density has a maximum there."], "caution": "The crystal's structure or ground state is in some doubt; see the notes after the results.", "structure": {"cell": {"a": 8.235, "c": 4.214}, "sites": [["La", "3f", 0.434, 0, 0], ["La", "3g", 0.7633, 0, 0.5], ["Ni", "1a", 0, 0, 0], ["As", "2d", "1/3", "2/3", 0.5]], "relaxed_in": "r²SCAN+rVV10", "starting_structure": "a calculated one from the Alexandria database"}, "values": {"mean_charges_e": {"La": 0.87, "Ni": -1.63, "As": -1.78}, "charges_of_unlike_sites_e": {"La1": 1.01, "La2": 0.73}, "mean_basin_volumes_Å3": {"La": 26.6, "Ni": 24.5, "As": 31.5}}, "ground_state": {"method": "r²SCAN+rVV10", "program": "our DFT code", "energy_above_hull_meV_per_atom": 52, "magnetic_order": "antiferromagnetic", "kind_of_order_is_decided_in_this_method": false}, "notes_on_the_results": {"notes": ["The remaining notes are on the crystal's structure and ground state.", "The magnetic order is undecided, since the lowest states are too close to rank with confidence. DFT often gives a metal weak moments that the real one lacks, so this one's may not be real.", "In its magnetic order, a distortion strains the crystal by up to 0.4% and shifts atoms by up to 0.02 Å, which is averaged out in the structure that is given."]}, "run_times": {"this_property": ["Our DFT code, r²SCAN+rVV10 single point with Bader charges, 2 runs (18 atoms, 216 k-points, spin-polarised): 8.8 to 12 min each on 16 vCPUs (AMD EPYC)."]}}